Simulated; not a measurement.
{"formula": "AgScP2Se6", "space_group": "P-31c", "property": "point defect", "of": {"defect": "S on Se's site"}, "method": {"name": "r²SCAN+rVV10 supercell at one k-point, searched from several starting structures in PBEsol, corrected for its size, and set against HSE06's band edges", "program": "VASP 6.6.1, with our DFT code for the band edges and the permittivity, and pydefect 0.10.1 for the correction", "known_error": "This sort of defect wasn't checked systematically, but donors' levels deeper than 0.1 eV were 0.4 eV from measured ones on average, and anion vacancies' 0.6 eV; formation energies were 0.5 eV off for Schottky and Frenkel pairs, nearly all in halides, and a like calculation of neutral oxygen vacancies was 0.8 eV off."}, "notes": ["Charges from +2 to −2 were calculated, in a supercell of 60 atoms whose images lie 11.2 Å apart. There, at one mean-value k-point, away from Γ, VASP relaxed 17 defect structures with PBEsol, and then, with r²SCAN+rVV10, the best at each charge that the defect held. A relaxation stops, often at its first step in the second functional, once it is predicted to gain under 4 meV more in the first or 8 meV in the second, and that gain is counted. One that runs out of steps may have up to 50 meV left. The size correction (after Kumagai and Oba) uses a static permittivity of 6.2 to 14.7 by axis.", "An electron that might trap itself beside it wasn't sought. Only the nearest neighbours are listed, so longer bonds may be left out.", "The remaining notes are on the crystal's structure and ground state.", "r²SCAN+rVV10 puts Cu's and Ag's filled d levels too high, so such a compound's gap is typically 0.6 to 1.1 eV too narrow, and can close."], "caution": "Some of these results are doubtful; see the notes after them.", "structure": {"cell": {"a": 6.465, "c": 13.42}, "sites": [["Ag", "2c", "1/3", "2/3", 0.25], ["Sc", "2a", 0, 0, 0.25], ["P", "4f", "1/3", "2/3", 0.6668], ["Se", "12i", 0.0212, 0.3308, 0.6194]], "relaxed_in": "r²SCAN+rVV10", "starting_structure": "a calculated one from the Materials Project"}, "values": {"host_band_gap_eV": 2.39, "stable_charges": [0], "further_charges_may_be_stable": true, "transition_levels": [], "formation_energy_with_fermi_level_at_valence_band_top_eV": {"0": 0.04}, "formation_energy_with_fermi_level_in_mid_gap_eV": 0.04, "growth_for_these_energies": {"favours_the_defect": "most", "chemical_potentials_from_elements_at_0_K_eV": {"S": -0.27, "Se": 0.0}, "in_equilibrium_with": ["solid AgScP₂S₆ from the Materials Project"]}}, "ground_state": {"method": "r²SCAN+rVV10", "program": "our DFT code", "energy_above_hull_meV_per_atom": 0, "magnetic_order": "none"}, "notes_on_the_results": {"notes": ["Aligned by the mean electrostatic potential, HSE06's valence-band top lies 0.34 eV below r²SCAN+rVV10's, and its conduction-band bottom 0.32 eV above r²SCAN+rVV10's, whose gap is 1.73 eV with the supercell's settings. Unless it is said below, a deep level stays put while those edges move, so its depth changes by that edge's shift.", "At a charge of 0, it has 1 P at 2.03 Å, where Se had 1 P at 2.19 Å. At a charge of −2, it has 1 P at 2.23 Å, 1 Sc at 2.47 Å and 1 Ag at 2.56 Å, where Se had 1 P at 2.19 Å, and lies 0.9 Å off the site, and 2 Ag atoms have moved 0.7 to 0.8 Å off their sites.", "These further numbers aren't settled. With a calculated band mass of 1.1 free-electron masses, a hydrogen-like model would bind the hole at a charge of −1 by roughly 0.51 eV, though it doesn't hold for so tight an orbit.", "At a charge of −2, but for the move of the conduction-band bottom to HSE06's, electrons are bound hardly more deeply than in the perfect crystal, if at all, and may lie on the host. So that charge isn't counted. Whether a charge more negative than 0 is stable isn't known, since that turns on an energy that this method can't give.", "These numbers aren't settled, and are only for information. With the Fermi level at the valence-band top, the formation energy came out at 4.56 eV at a charge of −2. Counted from the valence-band top, the runs put the level (0/−2) at 2.26 eV."]}, "run_times": {"this_property": ["Our DFT code, r²SCAN single point, 2 runs (20 atoms): 22 s (32 k-points) and 36 s (108 k-points) on 4 vCPUs (AMD EPYC).", "Our DFT code, r²SCAN single point with band energies, 3 runs (20 atoms, 32 k-points): from 12 s (bands at 40 k-points) to 18 s (bands at 45 k-points) on 16 vCPUs (AMD EPYC), summing to 43 s.", "Our DFT code, r²SCAN single point with band energies (20 atoms, 48 k-points, bands at 4 k-points): 37 s on 4 vCPUs (AMD EPYC).", "Our DFT code, HSE06 single point with band energies (20 atoms, 32 k-points, bands at 3 k-points): 3.2 min on 16 vCPUs (AMD EPYC).", "Our DFT code, r²SCAN DFPT Γ-point phonons, permittivity and Born charges with their ground state (20 atoms, 48 k-points, further k-points of its own for the field's response): 2.1 min on 16 vCPUs (AMD EPYC).", "pydefect, finite-size charge corrections, 14 runs: 2 to 3 s each on 4 vCPUs, summing to 33 s.", "Its runs, timed or not, include those on the perfect crystal, and any on an element, but not those behind its hull of competing phases."]}}